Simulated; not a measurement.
{"formula": "Ca2Ir5SnSi2", "space_group": "P4/mbm", "property": "optical response and colour of a metal", "method": {"name": "r²SCAN", "program": "dft", "known_error": "In our tests on 21 metals, its reflectance near 633 nm missed the measured one by 4 percentage points in the median, but by 19 to 28 in copper, TiN and AuAl₂, and in an earlier test by 38 in VN."}, "notes": ["The spectrum is that of independent particles, without local fields or spin–orbit coupling. The free electrons' damping isn't calculated, but taken as 0.1 eV. The transitions between bands are smeared by 0.1 eV, and their lifetimes, which would smooth peaks and dips, are left out.", "A reflectance is a flat surface's at normal incidence, and the colour is that of its mirror reflection in daylight. They and ε are means over polarisations. The film is free-standing and has that mean ε, and the sunlight is AM1.5G. The sphere is far smaller than the wavelength, and a value for a range is a mean over photon energy.", "The lowest plasmon is taken as the first energy at which ε₁ rises through zero with an ε₂ under 2, or under 5 if that zero is sharp. The strongest peak of energy loss can lie far higher. Over 8 eV ε₁ often grazes zero, so the plasmon can be many eV wide, and another zero could have counted. Its energy hasn't been tested against measurement."], "structure": {"cell": {"a": 9.785, "c": 3.465}, "sites": [["Ca", "4g", 0.1751, 0.6751, 0], ["Ir", "2c", 0, 0.5, 0.5], ["Ir", "8j", 0.0691, 0.2163, 0.5], ["Sn", "2a", 0, 0, 0], ["Si", "4g", 0.3769, 0.8769, 0]], "relaxed_in": "r²SCAN", "starting_structure": "a calculated one from the Alexandria database"}, "values": {"unscreened_plasma_energy_of_free_electrons_eV": 3.64, "least_unscreened_plasma_energy_over_polarisations_eV": 2.52, "polarisation_of_plasmon_and_onset": "along c", "lowest_plasmon_eV": 18.27, "interband_onset_eV": null, "reflectance_percent": {"450 nm": 45, "550 nm": 59, "633 nm": 59, "650 nm": 59}, "permittivity_at_633_nm": {"ε1": 0.48, "ε2": 16}, "interband_ε2": {"0.5 eV": 70, "0.75 eV": 63, "1 eV": 40, "1.25 eV": 24, "1.5 eV": 18, "2 eV": 17, "3 eV": 10, "5 eV": 8.6}, "colour_CIELAB": {"L*": 81, "a*": -3, "b*": 12, "C*": 13}, "sunlight_absorbed_by_an_opaque_piece_percent": 41, "daylight_through_a_10_nm_film_percent": 28, "width_of_hyperbolic_range_eV": 0.0, "absorption_of_a_small_sphere_in_water_um2_per_um3": {"400 to 700 nm": 20, "700 to 1350 nm": 4.6}, "mean_interband_ε2_from_800_to_2500_nm": 41}, "ground_state": {"method": "r²SCAN", "program": "dft", "energy_above_hull_meV_per_atom": 85, "magnetic_order": "none"}, "notes_on_the_results": {"notes": ["The free electrons' plasma energy is 3.64 eV (2.5 across c and 5.2 along c). The plasmon is given for light polarised along c, where the crystal conducts best. That polarisation's ε₁ first rises through zero at 2.89 eV, but with an ε₂ of 4.8 that is too damped to count as a plasmon. With such a loss a zero counts only if its width is under a fifth of its energy, and this one's width is 0.93 eV. The lowest zero that is sharp, or has little loss, is the plasmon at 18.27 eV.", "For light polarised along c, the ε₂ of the transitions between bands is already over 1 at 0.3 eV, the lowest energy that is looked at, so no onset is given. A clear window, in which it stays under 1 just above the plasmon, is looked for only where the plasmon lies under 5 eV.", "At 633 nm, by axis, ε is 7.9 + 20i across c and −14 + 8.9i along c. Depending on the polarisation, it reflects 49% across c and 78% along c, a contrast of 28 points by the unrounded values.", "The absorption of a small sphere of it in water has no strong, clear peak between 0.5 and 5 eV, but rises to 45 μm² per μm³ by 5 eV. The sphere's plasmon needs ε₁ near −3.5 and a small ε₂.", "From 0.83 eV to 2.29 eV, ε₁ is negative for one polarisation and positive for another, and that is the widest of several such stretches. But to count as hyperbolic it has to be larger in size than ε₂ in both, and no such range is 0.05 eV wide. Within that stretch it comes nearest at 1.84 eV, where ε is 8.0 + 19i across c and −17 + 10i along c."]}, "run_times": {"this_property": ["r²SCAN single point with independent-particle optics (20 atoms, 224 k-points, 112-point k-mesh for the optics, 300 bands, k·p interpolation between the k-points): 7.7 min on 4 vCPUs (Intel Xeon)."]}}